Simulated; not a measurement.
{"formula": "Sc4Ru3Ge", "space_group": "R-3m", "property": "Mössbauer parameters", "of": {"nucleus": "99Ru"}, "method": {"name": "r²SCAN", "program": "dft", "known_error": "In our tests its isomer shifts missed 11 measured ones by 0.06 mm/s on average, of a range of 1.9."}, "notes": ["The parameters are for atoms at rest. Velocities are for the γ ray of 89.4 keV. The coupling is eQVzz, for the excited level's tabulated quadrupole moment Q of +231 mb (Stone, IAEA, INDC(NDS)-0833, 2021). A site's number counts its element's sites in the structure's order.", "The isomer shift is against Ru metal, from the density at the nucleus by a straight line that is fitted to the measured shifts of 11 sites. Four of those are complex ions, which we calculated in salts of our own choice. We haven't compared this nucleus's calculated couplings with measured ones."], "values": {"sites": {"Ru1": {"isomer_shift_mm_per_s": -0.17, "quadrupole_coupling_mm_per_s": 0.07, "Vzz_1e21_V_per_m2": 0.88, "asymmetry": 0, "Vzz_axis": "along c (towards a neighbouring Sc)"}, "Ru2": {"isomer_shift_mm_per_s": -0.07, "quadrupole_coupling_mm_per_s": -0.29, "Vzz_1e21_V_per_m2": -3.76, "asymmetry": 0, "Vzz_axis": "along c (towards a neighbouring Sc)"}}, "mean_isomer_shift_mm_per_s": -0.1}, "structure": {"cell": {"a": 4.543, "c": 22.475}, "sites": [["Sc", "6c", 0, 0, 0.1206], ["Sc", "6c", 0, 0, 0.3721], ["Ru", "3a", 0, 0, 0], ["Ru", "6c", 0, 0, 0.2486], ["Ge", "3b", 0, 0, 0.5]], "relaxed_in": "r²SCAN", "starting_structure": "a calculated one from the Alexandria database"}, "ground_state": {"method": "r²SCAN", "program": "dft", "energy_above_hull_meV_per_atom": 16, "magnetic_order": "none"}, "notes_on_the_results": {"notes": ["By Löwdin's projections, Ru1's d orbitals hold 7.57 electrons, and dxy + dx²−y² − (dxz + dyz)/2 − dz² is +0.02, with z along the axis of Vzz; Ru2's d orbitals hold 7.56 electrons, and dxy + dx²−y² − (dxz + dyz)/2 − dz² is −0.01, with z along the axis of Vzz. These counts move charge from anions to cations, so they compare only between sites with like neighbours, and to about 0.03 electron. A positive imbalance makes Vzz more positive, but uneven p orbitals, which aren't counted, often outweigh it."]}, "run_times": {"this_property": ["r²SCAN single point with electric field gradients (8 atoms, 2,916 k-points): 16 s on 16 vCPUs (AMD EPYC).", "r²SCAN single point with electric field gradients (8 atoms, 1,372 k-points): 24 s on 4 vCPUs (AMD EPYC).", "r²SCAN single point (8 atoms, 864 k-points): 24 s on 4 vCPUs (AMD EPYC).", "Together these used 7.5 vCPU-minutes."]}}